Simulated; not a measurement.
{"series": "Monolayers with Si on the site of a cation beside H as an adatom", "what_changes": "the host", "about": "These values are gathered from the members' own records, and the series may have further members that aren't given here. A pair of members is compared in the methods that have both. The methods disagree on it if two put it in opposite orders, each by more than any stated margin, and it's otherwise too close to tell if one is within that margin. Signs are counted likewise. A percentage is null where the mean size is within the margin. Agreement between methods doesn't show that they're right.", "quantities": [{"quantity": "the neutral defect's formation energy, with every element from its own phase, in eV", "methods_and_checks": ["Plane-wave DFT, of single defects or pairs in free-standing monolayers, in cells of 72 to 252 sites at Γ, with no spin–orbit coupling. Each charge's lowest shape and spin was searched for, and charged cells are corrected to a lone defect. HSE06, r²SCAN+rVV10 and rev-vdW-DF2 are relaxed on their own lattices. The screened hybrid, whose exact exchange follows the sheet's screening, is a single point on HSE06's structure. X_Y is X on a site of Y, v a vacancy, ad an adatom and i an interstitial. The levels missed their lab check, by about 15% of the gap against 12 that were measured on substrates, and ordered those no better than chance. HSE06's type of doping was right in 24 of 26 cases. No formation energy was checked against a measurement."], "members": [{"member": "Si_Mo–H_ad in MoS₂", "HSE06": 3.74, "r²SCAN+rVV10": 3.56, "rev-vdW-DF2": 3.61}, {"member": "Si_W–H_ad in WS₂", "HSE06": 3.91, "r²SCAN+rVV10": 3.68, "rev-vdW-DF2": 3.71}, {"member": "Si_W–H_ad in WSe₂", "HSE06": 3.56, "r²SCAN+rVV10": 3.3, "rev-vdW-DF2": 3.28}, {"member": "Si_Mo–H_ad in MoSe₂", "HSE06": 3.64, "r²SCAN+rVV10": 3.46, "rev-vdW-DF2": 3.45}, {"member": "Si_Mo–H_ad in MoTe₂", "note": "At the charge 0 the same atoms were 0.1 eV lower as another defect, in HSE06, which isn't counted.", "HSE06": 2.98, "r²SCAN+rVV10": 2.85, "rev-vdW-DF2": 2.78}, {"member": "Si_B–H_ad in h-BN", "note": "The defect bends or strains the whole cell, so its energies depend on the cell's size, and a substrate would change them.", "HSE06": 1.29, "r²SCAN+rVV10": 1.19, "rev-vdW-DF2": 1.3}, {"member": "Si_In–H_ad in InSe", "note": "At the charge 0 the same atoms were 0.8 eV lower as another defect, in HSE06, which isn't counted.", "HSE06": 2.25, "r²SCAN+rVV10": 2.26, "rev-vdW-DF2": 1.84}, {"member": "Si_Sn–H_ad in SnS₂", "note": "A carrier spreads over the cell, so this value depends on the cell's size. In r²SCAN+rVV10 it moves by +0.18 eV from Γ to the zone's boundary.", "HSE06": 0.61, "r²SCAN+rVV10": 0.61, "rev-vdW-DF2": 0.23}], "agreement": {"margin": 0.1, "all methods": {"on_each_member's_sign": {"agree": 8, "disagree": 0}, "on_each_pair's_order": {"agree": 25, "disagree": 0, "too_close_to_tell": 3}}, "r²SCAN+rVV10 against HSE06": {"on_each_member's_sign": {"agree": 8, "disagree": 0}, "on_each_pair's_order": {"agree": 26, "disagree": 0, "too_close_to_tell": 2}, "mean_difference": -0.134, "mean_absolute_difference_as_percent_of_the_mean_size": 5.0, "mean_absolute_difference_in_changes_between_members_as_percent_of_their_mean_size": 8.3}, "rev-vdW-DF2 against HSE06": {"on_each_member's_sign": {"agree": 8, "disagree": 0}, "on_each_pair's_order": {"agree": 25, "disagree": 0, "too_close_to_tell": 3}, "mean_difference": -0.223, "mean_absolute_difference_as_percent_of_the_mean_size": 8.2, "mean_absolute_difference_in_changes_between_members_as_percent_of_their_mean_size": 11.1}}}, {"quantity": "the (+1/0) level, in eV above the middle of each method's own gap", "methods_and_checks": ["Plane-wave DFT, of single defects or pairs in free-standing monolayers, in cells of 72 to 252 sites at Γ, with no spin–orbit coupling. Each charge's lowest shape and spin was searched for, and charged cells are corrected to a lone defect. HSE06, r²SCAN+rVV10 and rev-vdW-DF2 are relaxed on their own lattices. The screened hybrid, whose exact exchange follows the sheet's screening, is a single point on HSE06's structure. X_Y is X on a site of Y, v a vacancy, ad an adatom and i an interstitial. The levels missed their lab check, by about 15% of the gap against 12 that were measured on substrates, and ordered those no better than chance. HSE06's type of doping was right in 24 of 26 cases. No formation energy was checked against a measurement."], "members": [{"member": "Si_Mo–H_ad in MoS₂", "note": "HSE06's gap is 2.22 eV.", "HSE06": -0.79, "screened hybrid": -0.75, "r²SCAN+rVV10": -0.78, "rev-vdW-DF2": -0.86}, {"member": "Si_W–H_ad in WS₂", "note": "HSE06's gap is 2.36 eV.", "HSE06": -0.91, "screened hybrid": -0.87, "r²SCAN+rVV10": -0.88, "rev-vdW-DF2": -0.92}, {"member": "Si_W–H_ad in WSe₂", "note": "HSE06's gap is 2.08 eV.", "HSE06": -0.81, "screened hybrid": -0.78, "r²SCAN+rVV10": -0.79, "rev-vdW-DF2": -0.8}, {"member": "Si_Mo–H_ad in MoSe₂", "note": "HSE06's gap is 1.98 eV.", "HSE06": -0.71, "screened hybrid": -0.67, "r²SCAN+rVV10": -0.69, "rev-vdW-DF2": -0.76}, {"member": "Si_Mo–H_ad in MoTe₂", "note": "HSE06's gap is 1.57 eV. At the charge 0 the same atoms were 0.1 eV lower as another defect, in HSE06, which isn't counted.", "HSE06": -0.55, "screened hybrid": -0.5, "r²SCAN+rVV10": -0.51, "rev-vdW-DF2": -0.56}, {"member": "Si_B–H_ad in h-BN", "note": "HSE06's gap is 5.67 eV. At the charge +1 the carrier is lower when spread over the cell in HSE06 and r²SCAN+rVV10, where a higher state that holds it is counted.", "HSE06": -4.02, "screened hybrid": -3.81, "r²SCAN+rVV10": -4.29, "rev-vdW-DF2": -4.03}, {"member": "Si_In–H_ad in InSe", "note": "HSE06's gap is 2.27 eV. At the charge +1 the same atoms were 0.2 eV lower as another defect, in r²SCAN+rVV10's rough search, which isn't counted. At the charge 0 the same atoms were 0.8 eV lower as another defect, in HSE06, which isn't counted.", "HSE06": -0.23, "screened hybrid": -0.23, "r²SCAN+rVV10": -0.33, "rev-vdW-DF2": -0.29}, {"member": "Si_Sn–H_ad in SnS₂", "note": "HSE06's gap is 2.52 eV. A carrier spreads over the cell, so this is a shallow, band-like level whose depth is mostly set by the cell's size, above all in the screened hybrid. In r²SCAN+rVV10 it moves by +0.17 eV from Γ to the zone's boundary.", "HSE06": 0.78, "screened hybrid": 0.84, "r²SCAN+rVV10": 0.55, "rev-vdW-DF2": 0.32}], "agreement": {"margin": 0.1, "all methods": {"on_each_member's_sign": {"agree": 8, "disagree": 0}, "on_each_pair's_order": {"agree": 23, "disagree": 0, "too_close_to_tell": 5}}, "screened hybrid against HSE06": {"on_each_member's_sign": {"agree": 8, "disagree": 0}, "on_each_pair's_order": {"agree": 24, "disagree": 0, "too_close_to_tell": 4}, "mean_difference": 0.0587, "mean_absolute_difference_as_percent_of_the_mean_size": 5.3, "mean_absolute_difference_in_changes_between_members_as_percent_of_their_mean_size": 4.4}, "r²SCAN+rVV10 against HSE06": {"on_each_member's_sign": {"agree": 8, "disagree": 0}, "on_each_pair's_order": {"agree": 23, "disagree": 0, "too_close_to_tell": 5}, "mean_difference": -0.06, "mean_absolute_difference_as_percent_of_the_mean_size": 8.2, "mean_absolute_difference_in_changes_between_members_as_percent_of_their_mean_size": 10.1}, "rev-vdW-DF2 against HSE06": {"on_each_member's_sign": {"agree": 8, "disagree": 0}, "on_each_pair's_order": {"agree": 23, "disagree": 0, "too_close_to_tell": 5}, "mean_difference": -0.0825, "mean_absolute_difference_as_percent_of_the_mean_size": 7.7, "mean_absolute_difference_in_changes_between_members_as_percent_of_their_mean_size": 10.0}}}, {"quantity": "the (0/-1) level, in eV above the middle of each method's own gap", "methods_and_checks": ["Plane-wave DFT, of single defects or pairs in free-standing monolayers, in cells of 72 to 252 sites at Γ, with no spin–orbit coupling. Each charge's lowest shape and spin was searched for, and charged cells are corrected to a lone defect. HSE06, r²SCAN+rVV10 and rev-vdW-DF2 are relaxed on their own lattices. The screened hybrid, whose exact exchange follows the sheet's screening, is a single point on HSE06's structure. X_Y is X on a site of Y, v a vacancy, ad an adatom and i an interstitial. The levels missed their lab check, by about 15% of the gap against 12 that were measured on substrates, and ordered those no better than chance. HSE06's type of doping was right in 24 of 26 cases. No formation energy was checked against a measurement."], "members": [{"member": "Si_Mo–H_ad in MoS₂", "note": "HSE06's gap is 2.22 eV.", "HSE06": 0.03, "screened hybrid": 0.07, "r²SCAN+rVV10": 0.07, "rev-vdW-DF2": 0.05}, {"member": "Si_W–H_ad in WS₂", "note": "HSE06's gap is 2.36 eV.", "HSE06": -0.03, "screened hybrid": 0.0, "r²SCAN+rVV10": 0.04, "rev-vdW-DF2": 0.02}, {"member": "Si_W–H_ad in WSe₂", "note": "HSE06's gap is 2.08 eV.", "HSE06": -0.02, "screened hybrid": 0.02, "r²SCAN+rVV10": 0.06, "rev-vdW-DF2": 0.04}, {"member": "Si_Mo–H_ad in MoSe₂", "note": "HSE06's gap is 1.98 eV.", "HSE06": 0.04, "screened hybrid": 0.07, "r²SCAN+rVV10": 0.09, "rev-vdW-DF2": 0.05}, {"member": "Si_Mo–H_ad in MoTe₂", "note": "HSE06's gap is 1.57 eV. At the charge 0 the same atoms were 0.1 eV lower as another defect, in HSE06, which isn't counted.", "HSE06": 0.05, "screened hybrid": 0.11, "r²SCAN+rVV10": 0.1, "rev-vdW-DF2": 0.06}, {"member": "Si_B–H_ad in h-BN", "note": "No such level was found in or near the gap."}, {"member": "Si_In–H_ad in InSe", "note": "HSE06's gap is 2.27 eV. At the charge 0 the same atoms were 0.8 eV lower as another defect, in HSE06, which isn't counted. At the charge -1 the same atoms were 0.6 eV lower as another defect, in r²SCAN+rVV10's rough search, which isn't counted.", "HSE06": 1.4, "screened hybrid": 1.37, "r²SCAN+rVV10": 1.3}, {"member": "Si_Sn–H_ad in SnS₂", "note": "HSE06's gap is 2.52 eV. A carrier spreads over the cell at one of the two charges, so this value depends on the cell's size. In r²SCAN+rVV10 it moves by -0.00 eV from Γ to the zone's boundary. At the charge -1, r²SCAN+rVV10 has another shape or spin than HSE06, and rev-vdW-DF2 starts from that. At the charge -1 the carrier is lower when spread over the cell in r²SCAN+rVV10, where a higher state that holds it is counted. At the charge -1 the same atoms were 0.3 eV lower as another defect, in r²SCAN+rVV10's rough search, which isn't counted.", "HSE06": 1.29, "screened hybrid": 1.29, "r²SCAN+rVV10": 1.27, "rev-vdW-DF2": 1.04}], "agreement": {"margin": 0.1, "all methods": {"on_each_member's_sign": {"agree": 2, "disagree": 0, "too_close_to_tell": 5}, "on_each_pair's_order": {"agree": 10, "disagree": 0, "too_close_to_tell": 11}}, "screened hybrid against HSE06": {"on_each_member's_sign": {"agree": 2, "disagree": 0, "too_close_to_tell": 5}, "on_each_pair's_order": {"agree": 10, "disagree": 0, "too_close_to_tell": 11}, "mean_difference": 0.0243, "mean_absolute_difference_as_percent_of_the_mean_size": 8.0, "mean_absolute_difference_in_changes_between_members_as_percent_of_their_mean_size": 5.2}, "r²SCAN+rVV10 against HSE06": {"on_each_member's_sign": {"agree": 2, "disagree": 0, "too_close_to_tell": 5}, "on_each_pair's_order": {"agree": 10, "disagree": 0, "too_close_to_tell": 11}, "mean_difference": 0.0243, "mean_absolute_difference_as_percent_of_the_mean_size": 14.3, "mean_absolute_difference_in_changes_between_members_as_percent_of_their_mean_size": 10.5}, "rev-vdW-DF2 against HSE06": {"on_each_member's_sign": {"agree": 1, "disagree": 0, "too_close_to_tell": 5}, "on_each_pair's_order": {"agree": 5, "disagree": 0, "too_close_to_tell": 10}, "mean_difference": -0.0167, "mean_absolute_difference_as_percent_of_the_mean_size": 27.4, "mean_absolute_difference_in_changes_between_members_as_percent_of_their_mean_size": 24.6}}}]}